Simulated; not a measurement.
{"formula": "MgFeRuP2", "space_group": "I-4m2", "property": "band gap", "method": {"name": "HSE06, without phonons or spin–orbit coupling", "program": "dft", "known_error": "In our tests HSE06 closed several narrow gaps, of up to 0.3 eV, and an optical one of 0.75 eV. A zero can also be false where the real crystal has a lower symmetry."}, "notes": ["The run keeps the crystal's symmetry, so it could miss a gap that needs orbitals or charges to order.", "The remaining notes are on the crystal's structure and ground state.", "r²SCAN puts the magnetic metals Cr, Fe and Co too low in energy beside many of their compounds, so one that has been made can seem unstable, most of all where that element is among its competing phases.", "r²SCAN can give a metal moments that are too large, or that the real one lacks, and can choose the wrong order."], "caution": "Some of these results are doubtful; see the notes after them.", "structure": {"cell": {"a": 3.918, "c": 9.083}, "sites": [["Mg", "2a", 0, 0, 0], ["Fe", "2c", 0, 0.5, 0.25], ["Ru", "2d", 0, 0.5, 0.75], ["P", "4e", 0, 0, 0.3764]], "relaxed_in": "r²SCAN", "starting_structure": "a calculated one from the Alexandria database"}, "values": {"band_gap_eV": 0.0}, "ground_state": {"method": "r²SCAN", "program": "dft", "energy_above_hull_meV_per_atom": 78, "band_gap_eV": 0.0, "magnetic_order": "antiferromagnetic"}, "notes_on_the_results": {"notes": ["The moments change markedly in HSE06: one on Fe is 2.29 μB, against 1.18 μB in r²SCAN."]}, "run_times": {"this_property": ["HSE06 single point with band energies (10 atoms, 108 k-points, bands at 11 k-points, spin-polarised): 56 s on 16 vCPUs (AMD EPYC).", "HSE06 single point (10 atoms, 108 k-points, spin-polarised): 38 s on 16 vCPUs (AMD EPYC).", "Together these used 25 vCPU-minutes."]}}